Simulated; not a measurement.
{"formula": "MgCd3Se4", "space_group": "P-43m", "property": "surface energy and band edges", "of": {"face": "(1 1 0)", "terminations": ["MgCdSe2, with Cd2Se2 at 2.14 Å beneath it as cut", "Cd2Se2, with MgCdSe2 at 2.14 Å beneath it as cut"]}, "method": {"name": "r²SCAN+rVV10 on a slab, with HSE06 for the band edges that are marked so", "program": "dft", "known_error": "In our tests on ten faces, ionisation energies were on average 0.4 eV off in HSE06 and 0.8 in r²SCAN, and up to 1.1 and 1.7 too low (MgO), and seven faces' affinities 0.3 and 0.4 eV off on average, and up to 0.9 and 1.2; the surface energy is untested."}, "notes": ["The cut breaks 5.8 Cd–Se (2.64 Å) and 1.9 Mg–Se (2.57 Å) bonds per nm², for the two new faces together.", "The slab's two sides differ, so its energy and stress are their means, and any pair of numbers is in the order of the terminations.", "The slab is bare and stoichiometric. A learned potential (PET-OMat) chose its cut and starting positions, from which r²SCAN+rVV10 relaxed it, with its middle held. A reconstruction may have been missed.", "The remaining notes are on the crystal's structure and ground state.", "The gap in r²SCAN+rVV10 is typically 20 to 30% too narrow, by our tests."], "structure": {"cell": {"a": 6.057}, "sites": [["Mg", "1a", 0, 0, 0], ["Cd", "3c", 0, 0.5, 0.5], ["Se", "4e", 0.2446, 0.2446, 0.2446]], "relaxed_in": "r²SCAN+rVV10", "starting_structure": "a calculated one from the Open Quantum Materials Database", "slab": {"atoms": 40, "thickness_A": 21.4, "surface_cell": {"a": 6.06, "b": 8.57, "gamma": 90.0}}}, "values": {"mean_surface_energy_J_per_m2": 0.52, "ionisation_energy_eV": [6.13, 6.25], "electron_affinity_eV": [4.57, 4.7], "ionisation_energy_hse06_eV": [6.42, 6.53], "electron_affinity_hse06_eV": [4.38, 4.5], "mean_tensile_surface_stress_averaged_over_directions_N_per_m": 0.2, "outer_atoms_move_out_from_slab_middle_A": [{"Mg": -0.46, "Cd": -0.49, "Se": 0.2}, {"Se": 0.18, "Cd": -0.51}]}, "ground_state": {"method": "r²SCAN+rVV10", "program": "dft", "energy_above_hull_meV_per_atom": 8, "magnetic_order": "none"}, "run_times": {"this_property": ["The learned potential PET-OMat, first guess at the structure, which DFT may not use (8 atoms): 8 s on 4 vCPUs (Intel Xeon).", "The learned potential PET-OMat, screening and relaxations of candidate slabs, 3 runs (at most 128 atoms): from 57 s (1 face) to 2.1 min (9 faces) on 16 vCPUs (AMD EPYC), summing to 4.7 min.", "r²SCAN+rVV10 single point, 10 runs: from 4 s (8 atoms, 4×4×4 k-mesh) to 3.0 min (40 atoms, 12 k-points, cell with vacuum) on 4 vCPUs, summing to 8.7 min.", "r²SCAN+rVV10 single point, 4 runs (cell with vacuum): from 24 s (40 atoms, 12 k-points) to 56 s (48 atoms, 8 k-points) on 16 vCPUs (AMD EPYC), summing to 2.4 min.", "r²SCAN+rVV10 relaxation in a fixed cell, 3 runs (cell with vacuum): from 17 s (32 atoms, 9 k-points, 2 steps) to 66 s (48 atoms, 6 k-points, 5 steps) on 16 vCPUs (AMD EPYC), summing to 1.9 min.", "r²SCAN+rVV10 relaxation in a fixed cell, 2 runs (6 k-points, cell with vacuum): 2.0 min (40 atoms, 4 steps) and 3.1 min (32 atoms, 6 steps) on 4 vCPUs (Intel Xeon 6975P-C).", "r²SCAN+rVV10 relaxation in a fixed cell (24 atoms, 9 k-points, cell with vacuum, 4 steps): 4 s on one H100 GPU.", "r²SCAN+rVV10 single point with band energies, 3 runs (cell with vacuum): from 31 s (32 atoms, 16 k-points, bands at 11 k-points) to 2.2 min (48 atoms, 8 k-points, bands at 17 k-points) on 16 vCPUs (AMD EPYC), summing to 4.0 min.", "r²SCAN+rVV10 single point with band energies, 2 runs (8 atoms, bands at 1 k-point): 9 s (32 k-points) and 11 s (54 k-points) on 4 vCPUs.", "HSE06 single point (8 atoms, 54 k-points): 13 s on 16 vCPUs (AMD EPYC).", "HSE06 single point, 3 runs (cell with vacuum): from 6.4 min (24 atoms, 4 k-points) to 7.8 min (32 atoms, 2 k-points) on 16 vCPUs (AMD EPYC), summing to 21 min.", "Together these used 10 vCPU-hours and 4 s of an H100.", "These runs were for 3 cuts of its faces together."]}}